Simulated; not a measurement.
{"material": "amorphous SiO₂/largely crystalline HfO₂ with an oxide layer of 75% Pb and 25% Sr", "family": "dipole layers between amorphous silica and largely crystalline hafnia", "design": {"dopant": "Pb", "codopant": "Sr", "share": 25}, "added_cations_1e14_per_cm2": {"Pb": 5.44, "Sr": 1.81}, "method": "Learned potentials made this structure. NEP89 quenched the two films, and PET-MAD relaxed them, and then, with every mass set to 25 u, melted the middle of the stack at 5000 K, held it at 3200 K for 4.5 ps, cooled it to 1400 K in 9 ps and then to 100 K, and relaxed it. r²SCAN at 500 eV (PAW, Γ point, dipole correction) then relaxed it for up to 12 steps, towards 0.12 eV/Å. Atoms tagged 0 stayed where the potentials put them, and those tagged 2 moved as one body. The undoped stacks' and crystalline oxides' values were calculated beforehand in the DFT code, with the same PAW files. A threshold shift is the vacuum step of a blank, which is the same stack with a layer of HfO₂, less this stack's.", "check_against_measurements": "This method missed its check: for six elements, differences between mean shifts were 0.32 V off, where 0.25 was allowed and predicting no change gives 0.44. That supports a large change's direction, and not its size. The other quantities are unchecked. No measured shift was compared for Pb. Measured with Sr alone, in other stacks: the most negative of five caps of unknown dose (Kirsch et al., Applied Physics Letters, 2008), whose shifts were 0.25 to 0.6 V in size (Sivasubramani et al., VLSI Symposium 2007).", "limits": "There is no silicon channel, gate metal or fixed charge, and the layer was put at the interface by hand. The potentials have no explicit long-range electrostatics. PET-MAD's energies favour large dipoles more than r²SCAN's do, so it probably exaggerates differences between layers. The slab's free faces can set its gap. The melt's height is fixed by an assumed volume for each oxide, which the added thickness mostly repeats.", "note": "This is one small glass. Its step scatters from glass to glass by 0.6 to 1.2 V, depending on the layer, so only the mean of many is a prediction. A state's shares are as the DFT code divides it among the atoms, and another division would give other shares.", "zero_of_the_shifts": "The blank only adds HfO₂ to HfO₂, which should shift nothing, yet its vacuum step lies 0.26 ± 0.05 V from that of the stack with no layer, for an unknown cause. So the zero of these shifts is unsure by about that much, and those from the blank were mostly more negative than the measured ones.", "threshold_shift_of_all_cells_V": {"mean": -1.01, "standard_error": 0.082, "cells": 128, "mean_from_the_stack_with_no_layer": -0.745}, "r2SCAN": {"vacuum_step_hafnia_less_silica_eV": -0.157, "slab_gap_eV": 3.168, "highest_filled_state_shares": {"O": 0.75, "Si": 0.0, "Hf": 0.04, "Pb": 0.21, "Sr": 0.0}, "lowest_empty_state_shares": {"O": 0.4, "Si": 0.03, "Hf": 0.03, "Pb": 0.53, "Sr": 0.0}, "threshold_shift_V": -0.39, "largest_force_left_eV_per_angstrom": 0.117, "dopants": {"Pb": {"effective_coordination_number": 3.37, "oxygen_bond_angstrom": 2.33, "share_of_its_oxygens_on_Si": 0.28, "share_of_its_oxygens_on_Hf": 0.78}, "Sr": {"effective_coordination_number": 5.27, "oxygen_bond_angstrom": 2.501, "share_of_its_oxygens_on_Si": 0.45, "share_of_its_oxygens_on_Hf": 0.64}}, "Si_O_Si_bridges": 43, "oxygens_on_one_Si": 9, "O_O_bonds": 0}, "structure_from_the_learned_potentials": {"cell_angstrom": [10.5, 10.5, 30.0], "elements": "O O Si Si O O O O O Si O O O Si Si Si O O Si O Si O O Si O Si O Si O O O O O O O Si Si O Si O Si Si Si O O O Si Si O Si O O O O Si O O Si O O O O O O Si O O O O O Si O Hf O O O O Hf Hf Hf O O O O O Hf O Hf O Hf O O O O Hf Hf O O Hf O O O Hf Hf Hf O O O O Hf O O Hf O O Hf Hf O O O O O O O O Hf O Hf O O O O Hf O O O Hf Hf O Hf O O Hf O O O O Pb Pb Sr Pb O O O Pb O Sr Pb Pb O", "tags": "0101110001010011111010110011101101100000001000010100000110111011010100112212122211112121211122221212111212221122211211221221111211121221222112121111111111111111", "positions_angstrom": [[4.548, 9.423, 6.484], [9.839, 3.482, 9.574], [1.286, 8.733, 9.094], [0.434, 2.332, 9.989], [4.464, 1.946, 14.077], [3.709, 0.012, 10.246], [8.358, 1.677, 8.655], [8.595, 7.397, 7.948], [8.01, 4.345, 7.76], [3.861, 6.422, 10.432], [7.079, 8.586, 5.995], [10.192, 1.162, 10.874], [4.397, 6.359, 8.872], [4.321, 5.8, 7.375], [4.894, 7.396, 14.681], [3.037, 9.468, 11.275], [9.312, 9.147, 10.106], [7.312, 8.125, 12.142], [8.338, 6.864, 12.02], [0.946, 1.65, 8.637], [9.376, 7.635, 9.371], [2.76, 8.645, 8.406], [5.957, 1.302, 9.881], [4.326, 2.862, 12.824], [8.089, 6.135, 5.769], [7.242, 4.876, 6.415], [5.603, 7.597, 16.121], [4.333, 1.489, 9.945], [2.667, 9.663, 12.749], [6.336, 0.711, 5.513], [7.35, 0.042, 13.391], [2.593, 5.457, 10.775], [6.229, 2.314, 7.552], [5.1, 6.012, 11.374], [3.082, 3.947, 12.894], [0.662, 1.818, 7.026], [0.393, 9.435, 6.419], [3.767, 2.085, 8.487], [6.037, 2.273, 5.954], [2.039, 2.406, 6.45], [8.977, 3.139, 8.224], [6.831, 1.205, 8.553], [10.222, 10.052, 11.118], [0.237, 0.528, 6.12], [6.647, 10.227, 7.932], [4.456, 2.57, 5.814], [3.451, 2.866, 7.069], [6.876, 9.006, 13.443], [1.895, 8.942, 5.977], [1.954, 4.312, 11.786], [9.952, 2.892, 6.941], [6.951, 3.549, 5.443], [3.434, 4.455, 7.351], [9.718, 8.455, 5.826], [8.378, 7.651, 6.361], [4.12, 2.334, 11.276], [1.595, 3.002, 10.835], [3.227, 8.516, 6.832], [5.322, 8.685, 13.741], [0.599, 4.685, 12.549], [7.78, 8.531, 14.776], [3.613, 6.975, 6.505], [5.631, 6.07, 14.013], [5.716, 3.761, 12.726], [6.135, 9.835, 6.434], [8.743, 6.653, 10.459], [0.512, 7.299, 9.27], [9.486, 6.935, 13.107], [0.296, 9.447, 8.032], [5.799, 5.492, 6.809], [5.905, 5.343, 12.6], [1.312, 9.556, 10.517], [1.459, 0.178, 23.027], [5.294, 8.932, 22.548], [9.27, 7.382, 20.393], [0.091, 0.182, 24.5], [0.672, 8.986, 18.7], [9.296, 1.928, 24.128], [1.458, 7.178, 23.026], [9.296, 8.926, 24.13], [6.632, 8.604, 18.745], [0.337, 6.48, 15.669], [4.07, 7.136, 20.72], [6.412, 5.423, 18.753], [5.339, 7.181, 24.506], [0.252, 8.056, 16.964], [8.151, 0.178, 24.556], [5.062, 5.374, 20.351], [2.571, 1.928, 22.744], [0.016, 5.592, 20.358], [1.006, 5.925, 18.724], [6.574, 3.664, 20.825], [0.092, 7.181, 24.501], [8.151, 3.678, 24.554], [4.044, 8.926, 24.131], [6.708, 7.178, 23.032], [2.27, 7.657, 17.179], [0.044, 5.434, 22.543], [6.844, 9.078, 16.77], [7.819, 1.928, 22.744], [9.543, 1.816, 14.333], [7.994, 3.432, 16.763], [5.206, 1.973, 20.305], [1.459, 3.678, 23.027], [7.778, 6.898, 19.14], [8.15, 7.177, 24.557], [5.34, 0.18, 24.505], [7.82, 5.429, 22.743], [9.198, 2.443, 19.089], [5.332, 8.792, 20.366], [7.822, 8.927, 22.744], [5.34, 3.68, 24.506], [4.043, 5.427, 24.132], [0.116, 9.348, 15.474], [8.884, 5.132, 19.335], [4.044, 1.927, 24.133], [9.145, 10.378, 14.464], [6.024, 0.153, 20.859], [0.044, 8.932, 22.544], [5.293, 5.433, 22.549], [6.579, 7.112, 20.861], [0.091, 3.679, 24.499], [2.898, 3.679, 24.554], [3.653, 5.576, 18.793], [3.61, 1.388, 19.287], [7.553, 3.62, 18.733], [0.839, 3.658, 20.784], [6.708, 0.177, 23.033], [8.201, 0.21, 16.286], [3.777, 9.013, 19.125], [8.688, 7.62, 17.359], [2.899, 0.178, 24.555], [2.605, 7.257, 19.217], [0.044, 1.933, 22.542], [2.572, 8.928, 22.74], [1.164, 0.268, 20.872], [9.295, 5.428, 24.129], [6.707, 3.678, 23.032], [5.292, 1.933, 22.548], [10.238, 1.661, 20.578], [5.429, 10.378, 16.76], [2.898, 7.178, 24.554], [10.378, 9.08, 20.49], [2.571, 5.428, 22.742], [3.978, 3.674, 20.598], [7.508, 5.479, 12.333], [3.32, 7.116, 14.636], [2.484, 5.674, 16.181], [8.635, 6.195, 15.194], [1.214, 7.892, 13.615], [3.298, 10.465, 17.537], [3.394, 7.939, 10.825], [10.087, 9.726, 12.649], [6.09, 2.311, 18.547], [2.494, 3.439, 18.99], [1.299, 7.268, 20.903], [6.205, 1.867, 15.702], [9.719, 2.07, 16.771], [9.298, 3.334, 12.646], [9.094, 0.065, 20.534]]}, "structure_after_r2SCAN": {"cell_angstrom": [10.5, 10.5, 30.0], "elements": "O O Si Si O O O O O Si O O O Si Si Si O O Si O Si O O Si O Si O Si O O O O O O O Si Si O Si O Si Si Si O O O Si Si O Si O O O O Si O O Si O O O O O O Si O O O O O Si O Hf O O O O Hf Hf Hf O O O O O Hf O Hf O Hf O O O O Hf Hf O O Hf O O O Hf Hf Hf O O O O Hf O O Hf O O Hf Hf O O O O O O O O Hf O Hf O O O O Hf O O O Hf Hf O Hf O O Hf O O O O Pb Pb Sr Pb O O O Pb O Sr Pb Pb O", "tags": "0101110001010011111010110011101101100000001000010100000110111011010100112212122211112121211122221212111212221122211211221221111211121221222112121111111111111111", "positions_angstrom": [[4.548, 9.423, 6.484], [9.849, 3.501, 9.551], [1.286, 8.733, 9.094], [0.444, 2.353, 9.978], [4.318, 2.005, 14.067], [3.688, 0.062, 10.263], [8.358, 1.677, 8.655], [8.595, 7.397, 7.948], [8.01, 4.345, 7.76], [3.831, 6.456, 10.424], [7.079, 8.586, 5.995], [10.194, 1.186, 10.841], [4.397, 6.359, 8.872], [4.321, 5.8, 7.375], [4.816, 7.592, 14.546], [3.017, 9.508, 11.286], [9.314, 9.145, 10.103], [7.282, 8.149, 12.05], [8.314, 6.895, 11.994], [0.946, 1.65, 8.637], [9.375, 7.632, 9.376], [2.76, 8.645, 8.406], [5.956, 1.311, 9.878], [4.247, 2.944, 12.827], [8.089, 6.135, 5.769], [7.242, 4.876, 6.415], [5.447, 7.892, 15.999], [4.334, 1.524, 9.961], [2.618, 9.767, 12.739], [6.336, 0.711, 5.513], [7.34, 0.14, 13.099], [2.54, 5.514, 10.724], [6.229, 2.314, 7.552], [5.057, 6.019, 11.366], [3.005, 4.026, 12.84], [0.662, 1.818, 7.026], [0.393, 9.435, 6.419], [3.767, 2.085, 8.487], [6.037, 2.273, 5.954], [2.039, 2.406, 6.45], [8.977, 3.139, 8.224], [6.831, 1.205, 8.553], [10.21, 10.081, 11.105], [0.237, 0.528, 6.12], [6.647, 10.227, 7.932], [4.456, 2.57, 5.814], [3.451, 2.866, 7.069], [6.83, 9.13, 13.276], [1.895, 8.942, 5.977], [1.884, 4.364, 11.722], [9.952, 2.892, 6.941], [6.951, 3.549, 5.443], [3.434, 4.455, 7.351], [9.718, 8.455, 5.826], [8.378, 7.651, 6.361], [4.161, 2.426, 11.26], [1.633, 3.028, 10.769], [3.227, 8.516, 6.832], [5.261, 8.818, 13.533], [0.482, 4.67, 12.412], [7.662, 8.75, 14.674], [3.613, 6.975, 6.505], [5.612, 6.242, 13.991], [5.642, 3.855, 12.849], [6.135, 9.835, 6.434], [8.728, 6.635, 10.438], [0.512, 7.299, 9.27], [9.461, 7.003, 13.071], [0.296, 9.447, 8.032], [5.799, 5.492, 6.809], [5.862, 5.426, 12.628], [1.3, 9.564, 10.509], [1.233, 0.616, 22.912], [5.068, 9.37, 22.432], [9.07, 7.825, 20.298], [-0.136, 0.62, 24.384], [0.614, 9.301, 18.627], [9.07, 2.366, 24.012], [1.232, 7.616, 22.91], [9.07, 9.365, 24.014], [6.435, 9.0, 18.631], [0.217, 6.689, 15.663], [3.863, 7.581, 20.592], [6.186, 5.837, 18.653], [5.113, 7.619, 24.39], [0.085, 8.238, 16.976], [7.925, 0.616, 24.44], [4.826, 5.798, 20.241], [2.345, 2.366, 22.628], [-0.19, 6.041, 20.248], [0.682, 6.503, 18.554], [6.355, 4.078, 20.697], [-0.135, 7.619, 24.385], [7.924, 4.117, 24.439], [3.817, 9.365, 24.015], [6.481, 7.616, 22.916], [2.175, 8.014, 17.023], [-0.182, 5.872, 22.427], [6.648, 9.392, 16.645], [7.593, 2.367, 22.628], [9.441, 2.005, 14.245], [7.83, 3.833, 16.654], [5.004, 2.394, 20.18], [1.232, 4.116, 22.911], [7.565, 7.303, 19.079], [7.924, 7.616, 24.441], [5.113, 0.618, 24.389], [7.594, 5.867, 22.627], [8.992, 2.891, 18.995], [5.14, 9.23, 20.244], [7.595, 9.366, 22.628], [5.113, 4.118, 24.391], [3.817, 5.866, 24.017], [-0.117, 9.535, 15.476], [8.654, 5.539, 19.311], [3.818, 2.365, 24.017], [8.996, 10.574, 14.384], [5.821, 0.586, 20.738], [-0.182, 9.371, 22.428], [5.067, 5.871, 22.433], [6.357, 7.543, 20.761], [-0.136, 4.118, 24.383], [2.672, 4.117, 24.439], [3.369, 5.982, 18.723], [3.428, 1.804, 19.128], [7.353, 4.046, 18.635], [0.643, 4.107, 20.661], [6.482, 0.615, 22.917], [7.944, 0.526, 16.12], [3.584, 9.462, 19.008], [8.494, 7.935, 17.298], [2.673, 0.616, 24.439], [2.404, 7.745, 19.112], [-0.182, 2.371, 22.426], [2.346, 9.367, 22.624], [0.965, 0.706, 20.753], [9.069, 5.866, 24.013], [6.481, 4.117, 22.916], [5.066, 2.372, 22.433], [10.033, 2.091, 20.465], [5.219, 10.668, 16.668], [2.672, 7.616, 24.438], [10.208, 9.504, 20.372], [2.345, 5.867, 22.626], [3.759, 4.084, 20.479], [7.465, 5.522, 12.333], [3.257, 7.248, 14.481], [2.436, 5.977, 16.187], [8.513, 6.387, 15.194], [1.107, 8.125, 13.711], [3.084, 10.849, 17.372], [3.393, 7.986, 10.819], [10.055, 9.822, 12.642], [5.907, 2.714, 18.414], [2.27, 3.809, 18.887], [1.107, 7.687, 20.8], [5.974, 2.242, 15.792], [9.494, 2.375, 16.674], [9.142, 3.39, 12.511], [8.92, 0.48, 20.328]]}, "run_times": ["melt and quench of 2 cells with the learned potential PET-MAD, 64 runs (160 atoms): 2,044 to 4,398 s each on 4 vCPUs (AMD EPYC, Intel Xeon).", "r²SCAN relaxation, 128 runs (160 atoms): 132 to 1,260 s each on 16 vCPUs (AMD EPYC, Intel Xeon).", "HSE06 single point, 4 runs (160 atoms): 402 to 963 s each on 16 vCPUs (AMD EPYC, Intel Xeon)."]}